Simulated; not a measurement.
{"series": "A free film of a compound in the phase rock salt (Fm-3m) with (100) faces, 12 layers of cations thick, at its crystal's own lattice, bare", "what_changes": "the compound", "about": "These values are gathered from the members' own records, and the series may have further members that aren't given here. A pair of members is compared in the methods that have both. The methods disagree on it if two put it in opposite orders, each by more than any stated margin, and it's otherwise too close to tell if one is within that margin. Signs are counted likewise. A percentage is null where the mean size is within the margin. Agreement between methods doesn't show that they're right.", "quantities": [{"quantity": "the mean surface energy of its two faces, in J/m²", "methods_and_checks": ["Single points, in VASP unless another code is named, on r²SCAN+rVV10 structures that the learned potential PET-MAD searched, at 0 K with static nuclei. One-shot HSE06 is HSE06's energy and levels on r²SCAN+rVV10's orbitals, without self-consistency. r²SCAN+rVV10's bare surface energies, as means over Wulff shapes, against 17 measured on oxides, nearly all by calorimetry on powders: 28% off on average (our mark is 25%), and 7 are too large in size; the changes between them are 79% off (mark 50%), and 37 of 49 go the right way. This missed our marks. The measurements disagree too: monoclinic ZrO2 has 3.45 J/m² by its heat of solution (Radha et al., 2009), and 1.93 by that of adsorbing water (Drazin and Castro, 2015). r²SCAN+rVV10's shifts of the outer atoms, against 18 from diffraction on TiO2, Al2O3, MgO and ZnO: 64% off on average (our mark is 40%), and 12 are too large in size; 16 of 18 have the right sign. This missed our marks. A search with twice the effort, from another seed, found a lower form, by over 0.02 J/m², in 0 of 40 bare films that keep their phase. The largest gain was 0.00 J/m², or 0% of their mean surface energy. The records give the forms so found, but a film with no such start may have missed as much."], "members": [{"member": "AlN", "r²SCAN+rVV10": 1.812, "r²SCAN": 1.537, "PBEsol": 1.509, "LDA": 1.708, "one-shot HSE06": 1.486}, {"member": "GaN", "r²SCAN+rVV10": 1.402, "r²SCAN": 1.093, "PBEsol": 1.047, "LDA": 1.248, "one-shot HSE06": 1.024}, {"member": "ZnO", "r²SCAN+rVV10": 1.082, "r²SCAN": 0.821, "PBEsol": 0.734, "LDA": 0.966, "one-shot HSE06": 0.653}, {"member": "MgO", "r²SCAN+rVV10": 1.283, "r²SCAN": 1.096, "PBEsol": 1.0, "LDA": 1.194, "one-shot HSE06": 0.98}], "agreement": {"margin": 0.02, "all methods": {"on_each_member's_sign": {"agree": 4, "disagree": 0}, "on_each_pair's_order": {"agree": 5, "disagree": 0, "too_close_to_tell": 1}}, "r²SCAN against r²SCAN+rVV10": {"on_each_member's_sign": {"agree": 4, "disagree": 0}, "on_each_pair's_order": {"agree": 5, "disagree": 0, "too_close_to_tell": 1}, "mean_difference": -0.258, "mean_absolute_difference_as_percent_of_the_mean_size": 18.5, "mean_absolute_difference_in_changes_between_members_as_percent_of_their_mean_size": 16.5}, "PBEsol against r²SCAN+rVV10": {"on_each_member's_sign": {"agree": 4, "disagree": 0}, "on_each_pair's_order": {"agree": 6, "disagree": 0}, "mean_difference": -0.322, "mean_absolute_difference_as_percent_of_the_mean_size": 23.1, "mean_absolute_difference_in_changes_between_members_as_percent_of_their_mean_size": 11.3}, "LDA against r²SCAN+rVV10": {"on_each_member's_sign": {"agree": 4, "disagree": 0}, "on_each_pair's_order": {"agree": 6, "disagree": 0}, "mean_difference": -0.116, "mean_absolute_difference_as_percent_of_the_mean_size": 8.3, "mean_absolute_difference_in_changes_between_members_as_percent_of_their_mean_size": 9.0}, "one-shot HSE06 against r²SCAN+rVV10": {"on_each_member's_sign": {"agree": 4, "disagree": 0}, "on_each_pair's_order": {"agree": 6, "disagree": 0}, "mean_difference": -0.359, "mean_absolute_difference_as_percent_of_the_mean_size": 25.7, "mean_absolute_difference_in_changes_between_members_as_percent_of_their_mean_size": 18.6}}}, {"quantity": "the film's energy over the compound's usual crystal, in meV per cation", "methods_and_checks": ["Single points, in VASP unless another code is named, on r²SCAN+rVV10 structures that the learned potential PET-MAD searched, at 0 K with static nuclei. One-shot HSE06 is HSE06's energy and levels on r²SCAN+rVV10's orbitals, without self-consistency. r²SCAN+rVV10's bare surface energies, as means over Wulff shapes, against 17 measured on oxides, nearly all by calorimetry on powders: 28% off on average (our mark is 25%), and 7 are too large in size; the changes between them are 79% off (mark 50%), and 37 of 49 go the right way. This missed our marks. The measurements disagree too: monoclinic ZrO2 has 3.45 J/m² by its heat of solution (Radha et al., 2009), and 1.93 by that of adsorbing water (Drazin and Castro, 2015). r²SCAN+rVV10's shifts of the outer atoms, against 18 from diffraction on TiO2, Al2O3, MgO and ZnO: 64% off on average (our mark is 40%), and 12 are too large in size; 16 of 18 have the right sign. This missed our marks. A search with twice the effort, from another seed, found a lower form, by over 0.02 J/m², in 0 of 40 bare films that keep their phase. The largest gain was 0.00 J/m², or 0% of their mean surface energy. The records give the forms so found, but a film with no such start may have missed as much."], "members": [{"member": "AlN", "r²SCAN+rVV10": 442.2, "r²SCAN": 460.9, "PBEsol": 334.6, "LDA": 332.3, "one-shot HSE06": 439.9}, {"member": "GaN", "r²SCAN+rVV10": 997.5, "r²SCAN": 1030.6, "PBEsol": 970.1, "LDA": 988.0, "one-shot HSE06": 1066.5}, {"member": "ZnO", "r²SCAN+rVV10": 250.1, "r²SCAN": 280.8, "PBEsol": 295.7, "LDA": 307.8, "one-shot HSE06": 318.3}, {"member": "MgO", "r²SCAN+rVV10": 117.0, "r²SCAN": 99.9, "PBEsol": 91.2, "LDA": 108.9, "one-shot HSE06": 89.3}], "agreement": {"margin": 3.0, "all methods": {"on_each_member's_sign": {"agree": 4, "disagree": 0}, "on_each_pair's_order": {"agree": 6, "disagree": 0}}, "r²SCAN against r²SCAN+rVV10": {"on_each_member's_sign": {"agree": 4, "disagree": 0}, "on_each_pair's_order": {"agree": 6, "disagree": 0}, "mean_difference": 16.3, "mean_absolute_difference_as_percent_of_the_mean_size": 5.5, "mean_absolute_difference_in_changes_between_members_as_percent_of_their_mean_size": 5.7}, "PBEsol against r²SCAN+rVV10": {"on_each_member's_sign": {"agree": 4, "disagree": 0}, "on_each_pair's_order": {"agree": 6, "disagree": 0}, "mean_difference": -28.8, "mean_absolute_difference_as_percent_of_the_mean_size": 11.4, "mean_absolute_difference_in_changes_between_members_as_percent_of_their_mean_size": 16.3}, "LDA against r²SCAN+rVV10": {"on_each_member's_sign": {"agree": 4, "disagree": 0}, "on_each_pair's_order": {"agree": 6, "disagree": 0}, "mean_difference": -17.4, "mean_absolute_difference_as_percent_of_the_mean_size": 10.3, "mean_absolute_difference_in_changes_between_members_as_percent_of_their_mean_size": 17.8}, "one-shot HSE06 against r²SCAN+rVV10": {"on_each_member's_sign": {"agree": 4, "disagree": 0}, "on_each_pair's_order": {"agree": 6, "disagree": 0}, "mean_difference": 26.8, "mean_absolute_difference_as_percent_of_the_mean_size": 9.3, "mean_absolute_difference_in_changes_between_members_as_percent_of_their_mean_size": 12.7}}}, {"quantity": "the film's gap, in eV", "methods_and_checks": ["Single points, in VASP unless another code is named, on r²SCAN+rVV10 structures that the learned potential PET-MAD searched, at 0 K with static nuclei. One-shot HSE06 is HSE06's energy and levels on r²SCAN+rVV10's orbitals, without self-consistency. The crystals' ionisation energies in HSE06, one-shot or self-consistent, against 9 from photoemission on oxides and GaN: 7% off on average (our mark is 10%), and 3 are too large in size; the changes between them are 71% off (mark 50%), and 24 of 27 go the right way. This missed our marks. A search with twice the effort, from another seed, found a lower form, by over 0.02 J/m², in 0 of 40 bare films that keep their phase. The largest gain was 0.00 J/m², or 0% of their mean surface energy. The records give the forms so found, but a film with no such start may have missed as much. One-shot gaps are wider than self-consistent ones by 10% in TiO2, 32% in CeO2, and within 5% of them in our other compounds that had both."], "members": [{"member": "AlN", "r²SCAN+rVV10": 3.77, "one-shot HSE06": 4.4}, {"member": "GaN", "r²SCAN+rVV10": 0.58, "one-shot HSE06": 1.27}, {"member": "ZnO", "r²SCAN+rVV10": 1.43, "one-shot HSE06": 2.59}, {"member": "MgO", "r²SCAN+rVV10": 4.26, "one-shot HSE06": 5.09}], "agreement": {"margin": 0.05, "one-shot HSE06 against r²SCAN+rVV10": {"on_each_member's_sign": {"agree": 4, "disagree": 0}, "on_each_pair's_order": {"agree": 6, "disagree": 0}, "mean_difference": 0.828, "mean_absolute_difference_as_percent_of_the_mean_size": 33.0, "mean_absolute_difference_in_changes_between_members_as_percent_of_their_mean_size": 12.9}}}, {"quantity": "the crystal's ionisation energy through the film's faces, as their mean, in eV", "methods_and_checks": ["Single points, in VASP unless another code is named, on r²SCAN+rVV10 structures that the learned potential PET-MAD searched, at 0 K with static nuclei. One-shot HSE06 is HSE06's energy and levels on r²SCAN+rVV10's orbitals, without self-consistency. The crystals' ionisation energies in HSE06, one-shot or self-consistent, against 9 from photoemission on oxides and GaN: 7% off on average (our mark is 10%), and 3 are too large in size; the changes between them are 71% off (mark 50%), and 24 of 27 go the right way. This missed our marks. A search with twice the effort, from another seed, found a lower form, by over 0.02 J/m², in 0 of 40 bare films that keep their phase. The largest gain was 0.00 J/m², or 0% of their mean surface energy. The records give the forms so found, but a film with no such start may have missed as much. One-shot gaps are wider than self-consistent ones by 10% in TiO2, 32% in CeO2, and within 5% of them in our other compounds that had both."], "members": [{"member": "AlN", "r²SCAN+rVV10": 4.85, "one-shot HSE06": 5.41}, {"member": "GaN", "r²SCAN+rVV10": 4.88, "one-shot HSE06": 5.35}, {"member": "ZnO", "r²SCAN+rVV10": 5.31, "one-shot HSE06": 6.32}, {"member": "MgO", "r²SCAN+rVV10": 5.44, "one-shot HSE06": 6.22}], "agreement": {"margin": 0.05, "one-shot HSE06 against r²SCAN+rVV10": {"on_each_member's_sign": {"agree": 4, "disagree": 0}, "on_each_pair's_order": {"agree": 4, "disagree": 1, "too_close_to_tell": 1}, "mean_difference": 0.705, "mean_absolute_difference_as_percent_of_the_mean_size": 13.8, "mean_absolute_difference_in_changes_between_members_as_percent_of_their_mean_size": 83.6}}}, {"quantity": "the mean surface stress, in N/m", "methods_and_checks": ["Single points, in VASP unless another code is named, on r²SCAN+rVV10 structures that the learned potential PET-MAD searched, at 0 K with static nuclei. One-shot HSE06 is HSE06's energy and levels on r²SCAN+rVV10's orbitals, without self-consistency. It hasn't been checked against measurements. A search with twice the effort, from another seed, found a lower form, by over 0.02 J/m², in 0 of 40 bare films that keep their phase. The largest gain was 0.00 J/m², or 0% of their mean surface energy. The records give the forms so found, but a film with no such start may have missed as much."], "members": [{"member": "AlN", "r²SCAN+rVV10": 6.26}, {"member": "GaN", "r²SCAN+rVV10": 4.06}, {"member": "ZnO", "r²SCAN+rVV10": 4.27}, {"member": "MgO", "r²SCAN+rVV10": 3.45}]}]}